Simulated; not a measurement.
{"formula": "NaCrAs2O7", "space_group": "C2", "property": "refractive index and optical absorption", "method": {"name": "r²SCAN+U by independent particles, moved to HSE06's gap, without excitons, local fields, phonons or spin–orbit coupling", "program": "dft", "known_error": "We have no test on magnets, and in our tests on 54 other crystals with direct gaps over 1.2 eV, it missed the refractive index measured below the gap by 3% on average."}, "notes": ["In a magnet one shift for all transitions is crude, and those within an ion's own shell, which colour many such crystals, are missing.", "The onsets share the error of HSE06's gap. In our tests on 44 magnetic insulators of 3d metals, HSE06 missed the measured gap, mostly an edge of absorption, by 0.7 eV on average, and was usually too wide.", "The remaining notes are on the crystal's structure and ground state.", "In our tests on oxides, the gap in r²SCAN with a U missed measured ones by 0.5 eV on average, and was about as often too wide as too narrow.", "r²SCAN+U can choose the wrong magnetic order, or give one to a crystal that really has none."], "values": {"refractive_index_at_long_wavelengths": 1.8, "electronic_permittivity": 3.24, "refractive_index_at_589_nm": 1.83, "refractive_index_at_589_nm_by_polarisation": {"at 19° from a": 1.8, "at 31° from c": 1.83, "along b": 1.85}, "birefringence_at_long_wavelengths": 0.042, "birefringence_at_589_nm": 0.044, "abbe_number": 40, "onset_of_direct_absorption_at_1_per_μm_eV": 4.73, "onset_above_band_gap_eV": 0.16, "onset_of_direct_absorption_at_10_per_μm_eV": 5.76, "direct_absorption_at_589_nm_per_μm": 0, "efficiency_of_an_ideal_solar_cell_0.5_μm_thick_by_direct_absorption_percent": 0.0}, "structure": {"cell": {"a": 6.835, "b": 8.417, "c": 4.682, "beta": 101.63}, "sites": [["Na", "2a", 0, 0, 0], ["Cr", "2a", 0, 0.6157, 0], ["As", "4c", 0.2174, 0.2776, 0.4149], ["O", "2b", 0, 0.1941, 0.5], ["O", "4c", 0.1194, 0.7903, 0.2673], ["O", "4c", 0.1711, 0.4527, 0.2522], ["O", "4c", 0.2291, 0.6329, 0.8028]], "relaxed_in": "r²SCAN+U (U = 1 eV on Cr)", "starting_structure": "a calculated one from the Open Quantum Materials Database"}, "ground_state": {"method": "r²SCAN+U", "program": "dft", "energy_above_hull_meV_per_atom": 5, "magnetic_order": "antiferromagnetic"}, "notes_on_the_results": {"notes": ["Every transition is moved up by 1.53 eV, which makes the least direct gap 4.61 eV, as in HSE06. The band gap in HSE06 is 4.56 eV, and without phonons nothing is absorbed between the two.", "The transition across r²SCAN+U's least direct gap is forbidden or nearly so: its Kane energy 2|p|²/m is under 0.01 eV. The first transition at that point whose mean Kane energy is 1 eV or more lies 2.80 eV higher.", "Some polarisation reaches 1 per μm at 4.68 eV, and at 4.84 eV all of them do, a spread of 0.16 eV. The first polarisation lies along b and the last at 34° from a, 90° apart.", "Up to 12 eV, the mean ε₂, smoothed by 0.1 eV, has peaks of 0.29 at 5.0 eV, 3.3 at 8.0 eV, 2.5 at 9.6 eV and 3.1 at 10.9 eV."]}, "run_times": {"this_property": ["HSE06 single point with band energies (22 atoms, 30 k-points, bands at 5 k-points, spin-polarised): 2.1 min on 16 vCPUs (Intel Xeon).", "r²SCAN+U single point with independent-particle optics (22 atoms, 144 k-points, 165 bands, k·p interpolation between the k-points, spin-polarised): 2.8 min on 16 vCPUs (Intel Xeon).", "r²SCAN+U single point with independent-particle optics (22 atoms, 144 k-points, 1 k-point for the optics, 44 empty bands, spin-polarised): 39 s on 16 vCPUs (AMD EPYC).", "Together these used 89 vCPU-minutes."]}}